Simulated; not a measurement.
{"formula": "C14H22", "space_group": "P2_1/c", "property": "spin–orbit splittings at the band edges", "method": {"name": "r²SCAN with spin–orbit coupling", "program": "dft", "known_error": "In our tests on 11 semiconductors with no atom heavier than tellurium, r²SCAN's split-off energies were typically 5% under the measured ones (in Carrier and Wei, arXiv:cond-mat/0403409), while its gaps are usually too narrow, and its spin splittings have had only one test against measurement (Sakano et al., arXiv:1205.3005)."}, "notes": ["The bands, and so the gap, were made self-consistent with spin–orbit coupling, with no atom moved.", "The crystal has an inversion, which with time reversal keeps every level twofold, so no band's spins are split.", "Coordinates of k are in the reciprocal axes of the conventional cell.", "The remaining notes are on the crystal's structure and ground state.", "In a crystal of molecules, the gap in r²SCAN+rVV10 was typically 35 to 45% narrower than by G₀W₀ in our tests."], "structure": {"cell": {"a": 6.209, "b": 9.784, "c": 10.804, "beta": 118.93}, "sites": [["C", "4e", 0.0493, 0.0977, 0.1086], ["C", "4e", 0.1136, 0.7376, 0.2568], ["C", "4e", 0.1097, 0.2025, 0.2252], ["C", "4e", 0.1896, 0.5529, 0.4825], ["C", "4e", 0.2016, 0.1655, 0.689], ["C", "4e", 0.2368, 0.0426, 0.0879], ["C", "4e", 0.312, 0.1469, 0.3672], ["H", "4e", 0.0608, 0.6883, 0.6715], ["H", "4e", 0.0634, 0.1248, 0.5868], ["H", "4e", 0.1845, 0.6469, 0.2292], ["H", "4e", 0.2383, 0.0886, 0.7702], ["H", "4e", 0.2621, 0.7173, 0.8526], ["H", "4e", 0.255, 0.051, 0.3945], ["H", "4e", 0.3433, 0.5928, 0.4726], ["H", "4e", 0.3714, 0.1826, 0.6844], ["H", "4e", 0.3477, 0.221, 0.4506], ["H", "4e", 0.4255, 0.0742, 0.156], ["H", "4e", 0.4845, 0.1289, 0.3658]], "relaxed_in": "r²SCAN+rVV10", "starting_structure": "a measured one from the Crystallography Open Database"}, "values": {"r²SCAN_gap_without_the_coupling_eV": 4.6, "r²SCAN_gap_with_the_coupling_eV": 4.6, "valence_top_at": "Γ", "conduction_bottom_at": "zone-boundary point k = (0.5, 0, 0)", "valence_spin_splitting_meV": 0, "valence_spin_splitting_coefficient_α_eV_Å": 0, "conduction_spin_splitting_meV": 0, "conduction_spin_splitting_coefficient_α_eV_Å": 0}, "ground_state": {"method": "r²SCAN+rVV10", "program": "dft", "energy_above_hull_meV_per_atom": 66, "magnetic_order": "none"}, "notes_on_the_results": {"notes": ["Without the coupling, neither edge is a threefold level that lies clear of the other bands, so no split-off energy is given.", "The remaining notes are on the crystal's structure and ground state.", "Its volume ends 7% smaller than in the measured structure from which it began. The calculation leaves out thermal and zero-point expansion."]}, "run_times": {"this_property": ["r²SCAN single point, 2 runs (72 atoms): 7 s (20 k-points) and 14 s (72 k-points) on 16 vCPUs (AMD EPYC).", "r²SCAN single point with band energies, 3 runs (72 atoms, 20 k-points): from 8 s (bands at 35 k-points) to 21 s (bands at 74 k-points) on 16 vCPUs (AMD EPYC), summing to 38 s.", "r²SCAN+SOC single point with band energies (72 atoms, 20 k-points, with a search for the band edges over many further k-points): 19 s on 16 vCPUs (AMD EPYC).", "Together these used 21 vCPU-minutes."]}}